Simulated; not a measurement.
{"formula": "EuTiO3Cl", "space_group": "C2/m", "property": "band gap and magnetic moments under pressure", "method": {"name": "r²SCAN, from cells of slightly less and more volume with the shape and atoms relaxed, at 0 K", "program": "dft", "known_error": "In our tests of r²SCAN on nine mostly stiff crystals without moments, the gap's dE/d ln V was on average 1.0 eV from the measured one and its dE/dP 7 meV per GPa, though a soft crystal's error per GPa can be many times that, and those tests say nothing of a magnet's slopes."}, "notes": ["The remaining notes are on the crystal's structure and ground state.", "r²SCAN puts Eu's filled 4f levels too high, which narrows the gap of a compound of divalent Eu or closes it, and its volume can be 5% too small. It also binds trivalent Eu too weakly, by about 0.6 eV for each Eu atom beyond its usual error, in our test against measurement.", "Beside the open 4f shell of trivalent Ce, Eu or Yb, the gap in r²SCAN usually opens at the 4f levels, and was 4 to 8 times too narrow in our tests on five oxides.", "r²SCAN can choose the wrong magnetic order, or give one to a crystal that really has none."], "caution": "Some of these results are doubtful; see the notes after them.", "values": {"gap_slope_with_pressure_meV_per_GPa": 4.8, "gap_slope_with_log_volume_eV": -0.43, "least_direct_gap_slope_with_log_volume_eV": -0.43, "log_moment_slope_with_log_volume": 0.11, "hydrostatic_bulk_modulus_GPa": 89.3}, "structure": {"cell": {"a": 9.778, "b": 3.904, "c": 10.104, "beta": 106.62}, "sites": [["Eu", "4i", 0.2209, 0, 0.2043], ["Ti", "4i", 0.3803, 0, 0.5658], ["O", "4i", 0.168, 0, 0.4389], ["O", "4i", 0.3521, 0, 0.7411], ["O", "4i", 0.4233, 0, 0.3794], ["Cl", "4i", 0.112, 0, 0.9017]], "relaxed_in": "r²SCAN", "starting_structure": "a calculated one from the Materials Project"}, "ground_state": {"method": "r²SCAN", "program": "dft", "energy_above_hull_meV_per_atom": 0, "band_gap_eV": 0.41, "magnetic_order": "ferromagnetic", "kind_of_order_is_decided_in_this_method": false}, "notes_on_the_results": {"notes": ["With 2% less and more volume (steps of 0.02 in ln V), and the shape and atoms relaxed, in the same magnetic order, the pressure changes by +1.90 and −1.67 GPa, which is a bulk modulus of 89.3 GPa. Each 1% of volume changes a by 0.21%, b by 0.21% and c by 0.50%, and the angles too.", "The r²SCAN gap changes by +8 meV when squeezed and by −9 meV when stretched, so dE/d ln V is −0.43 eV and dE/dP is 4.8 meV per GPa.", "The least direct gap changes by +8 meV when squeezed and by −9 meV when stretched, so its dE/d ln V is −0.43 eV and its dE/dP is 4.8 meV per GPa.", "The integral of the spin density's size, which is 1.06 μB per atom, changes by −0.21% when squeezed and by +0.22% when stretched, so d ln m/d ln V is 0.11. The net moment doesn't change.", "A slope of under 1 eV in the volume is within the method's error, so even its sign is unsure.", "The remaining notes are on the crystal's structure and ground state.", "Its Eu has a moment of about 6 μB, which marks it as trivalent, or nearly so. The real trivalent ion has no moment in its ground state, since its orbital moment, which is left out here, cancels its spin. r²SCAN also puts its one empty majority-spin 4f level at or just above the Fermi level, which closes any real gap or makes it far too narrow.", "The magnetic order is undecided, since the lowest states are too close to rank with confidence.", "The gap depends on the order: in r²SCAN and on the same k-points, another state, with opposed spins and no net moment, has a gap that is 0.06 eV wider."]}, "run_times": {"this_property": ["r²SCAN relaxation in a fixed cell, 7 runs (12 atoms, 200 k-points, spin-polarised): from 20 s (2 steps) to 48 s (6 steps) on 16 vCPUs (AMD EPYC), summing to 4.5 min.", "r²SCAN single point with band energies, 3 runs (12 atoms, 200 k-points, spin-polarised): from 18 s to 19 s (both of those: bands at 55 k-points) on 16 vCPUs (AMD EPYC), summing to 56 s.", "Together these used 87 vCPU-minutes."]}}